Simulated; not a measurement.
{"property": "binding of a point defect to a dislocation", "host": "Si", "host_structure": "diamond-cubic", "dislocation": "Frank partial of vacancy type", "burgers_vector": "1/3⟨111⟩, 3.14 Å long", "line": "⟨110⟩", "fault_plane": "{111}", "form": "5/7 ring, with every atom fourfold (rings as seen along the line), which in r²SCAN lies 0.07 eV/Å above the lowest form found", "defect": "Zr in place of Si", "series": ["Substitutes for Si, and its vacancy, at the Frank partial of vacancy type in Si, by defect", "Zr in place of Si at the dislocations of Si, by dislocation", "Substitutional Zr at the Frank partial of vacancy type in diamond-cubic elements, by host"], "definition": "The defect's energy in the perfect crystal less that at its best place found at the core, each over the same cell without it, so that a positive value means attraction. The defect is defined by the atoms added and removed, and may take any shape. The main value has the Fermi level at the middle of each method's own gap, and on each side the charge that HSE06 makes stable there, among those found. The cores' own bands keep their filling.", "cell": "A periodic cell of 616 atoms, 15.4 Å long along the line, has two straight dislocations of opposite sign, joined by a ribbon of intrinsic stacking fault. Each lies 16 Å from the nearest other, and the cell was strained to cancel its mean stress, except along the line. One dislocation takes the defect.", "method": "Plane-wave PAW DFT in our DFT code, at 0 K, with no vibrations or spin–orbit coupling. Every run has a cutoff of 330 eV (the middle of its fade, and below the program's default for many elements) and Gaussian smearing of 0.01 eV. r²SCAN relaxed the structures, at its own lattice. The values in HSE06 and a dielectric-dependent r²SCAN hybrid (8.5% exact exchange, which is 1/ε∞ in r²SCAN) are single points on those. Each supercell's energy follows our DFT code's search for lower electronic states, magnetic ones included. The reference is a perfect supercell of 576 atoms with the same length along the line. Forces are under 0.02 eV/Å, at the k-point (¼, ¼, ¼). Charged cells have Kumagai and Oba's correction, with r²SCAN's static permittivity (a mean of 11.7), and the two cells are aligned by the potential at the atoms farthest from the cores. A charge counts only where our own test finds its carriers bound to the defect, and not spread through the cell or along a core. A carrier that only a hybrid's own relaxation would trap is missed.", "search": "At the core the learned potential PET-MAD made 65 relaxations, from unlike sites and from random leaps. At each charge of the main search another learned potential relaxed 45 starts. DFT relaxed 20 structures: the lowest of those and some sites picked for their strain or bonding, and at other charges its own lowest and some with a bond opened. The perfect crystal was searched likewise, with 7 in DFT.", "known_errors": "This kind of calculation missed its small check against measurements. In Si, r²SCAN binds neutral O 44% and neutral B 90% more strongly than measured, and neutral Au 53% more weakly, though measurements average over sites. A weaker check of sites, mostly against images of nitride alloys, passed with 9 of 10: in eight cases in GaN, AlN and diamond (four from one experiment) r²SCAN puts the solute on the observed side of the core, as its size alone would, and in GaN it picks the dislocation that gathers more Al, but not the one that gathers more Mg. Binding energies in other hosts, and the charge levels, are unchecked. In 15 repeats, a cell with 1.8 times the atoms changed r²SCAN's binding by 0.025 eV (3%) on average, and by up to 0.08 eV (20%) for a charged dopant in GaAs. In 5, a longer line changed it by 0.016 eV (1%) on average. In 29 random cases, two searches from different seeds, one twice as wide and neither with exchanges of atoms, gave main values within 0.05 eV in 25. For a vacancy and an interstitial in SiC they differed by 0.6 and 0.7 eV (19 and 66%). In 6 cases the energy at some charge differed by over 0.1 eV, so the other charges and the levels are less sure. On 67 bindings in 14 semiconductors, r²SCAN in VASP differed by 0.024 eV (2%) on average, and at most by 0.18 eV (43%), for Cu in InP. That leaves out five in which VASP ended in another spin state, and those in which it gave no value. In 58 tests of r²SCAN, PBEsol and RPBE on small cells, these settings gave forces within 0.5% of those at 600 eV with the default cores.", "charge": {"at_the_core": 0, "in_the_perfect_crystal": 0}, "binding_energy_eV": {"r²SCAN": 2.39, "HSE06": 2.41, "dielectric-dependent r²SCAN hybrid": 2.43}, "agreement": "All find attraction. They span 0.04 eV, or 2% of their mean size.", "by_charge": {"+2": {"r²SCAN at the core": "9 Si at 2.60–3.17 Å, 0.0 μB, but not stable while the clean core is neutral, so the core itself may hold these carriers", "r²SCAN in the perfect crystal": "8 Si at 2.58–3.22 Å, 0.0 μB, and metastable, as freeing carriers to a band gains 0.40 eV"}, "+1": {"r²SCAN at the core": "6 Si at 2.59–2.89 Å, 1.0 μB", "r²SCAN in the perfect crystal": "leaves holes in a band"}, "0": {"r²SCAN at the core": "6 Si at 2.56–2.92 Å, 0.0 μB", "r²SCAN in the perfect crystal": "7 Si at 2.54–3.16 Å, 0.0 μB", "binding_eV": {"r²SCAN": 2.39, "HSE06": 2.41}}, "−1": {"r²SCAN at the core": "leaves electrons in a band", "r²SCAN in the perfect crystal": "not calculated"}, "−2": {"r²SCAN at the core": "leaves electrons in a band", "r²SCAN in the perfect crystal": "leaves electrons in a band"}}, "charge_levels": {"about": "Transitions between the charges that count, in eV above the perfect crystal's valence edge, so with no shallow, hydrogen-like ones. HSE06 has only the charges that r²SCAN makes stable, or nearly so, in or near its gap, at the core or in the crystal. The core's are given only within the window in which the clean core stays neutral, as judged by the clean array's bands and by opening a bond to trap two carriers.", "r²SCAN": {"crystal's_gap": 0.77, "in_the_perfect_crystal": "none found", "window": [0.15, 0.54], "at_the_core": "none found", "binding_eV_with_the_Fermi_level_at_the_window's_ends": [2.39, 2.39]}, "HSE06": {"crystal's_gap": 1.15, "in_the_perfect_crystal": "none found", "window": [0.17, 0.92], "at_the_core": {"+1/0": 0.3}, "binding_eV_with_the_Fermi_level_at_the_window's_ends": [2.54, 2.41]}}, "by_place": {"about": "r²SCAN's binding at each unlike place that it relaxed, with the charge 0 there and in the perfect crystal.", "columns": ["x from the core's middle (Å)", "y", "the clean site's volume (% over the crystal's)", "nearest atoms", "binding (eV)"], "rows": [[1.3, -0.9, 5.8, "6 Si at 2.56–2.92 Å", 2.39], [2.6, 0.2, 4.9, "5 Si at 2.56–2.81 Å", 2.13], [3.4, -1.5, 5.8, "8 Si at 2.59–3.18 Å", 2.0], [0.1, -0.4, -3.4, "6 Si at 2.57–2.79 Å", 1.88], [0.2, 1.3, -5.0, "8 Si at 2.58–3.01 Å", 1.86], [1.8, 2.4, 9.8, "6 Si at 2.55–3.16 Å", 1.4], [-2.4, 1.6, -10.0, "6 Si at 2.60–2.90 Å", 0.81], [-7.3, 9.9, 0.2, "6 Si at 2.54–3.09 Å", 0.36, "between the dislocations"]]}, "structures_in_r²SCAN": {"about": "Of the main states. Atoms are given in Å from the guest, with z along the line, and at the core y normal to {111}. The crystal's nearest neighbours are 2.36 Å apart. A Löwdin charge depends on its basis, and suits only a comparison of the two places.", "clean_core": {"period_ang": 3.85, "in_7.70_ang_of_line": {"rings_of_3_4_5_or_7_atoms": {"5": 4, "7": 6}, "atoms_without_their_four_usual_neighbours": {}}, "shortest_and_longest_bonds_ang": {"Si–Si": [2.26, 2.56]}, "least_and_greatest_bond_angle_deg": [85, 134]}, "at_the_core": {"ang_from_the_core's_middle": 1.6, "side": "away from the extra half-plane (stretched)", "clean_site's_Voronoi_volume_percent_over_the_crystal's": 5.8, "clean_site's_neighbours": {"Si": 4}, "electron's_potential_energy_at_the_clean_site_over_the_far_atoms'_eV": -0.27, "nearest_atoms": "6 Si at 2.56–2.92 Å", "ang_off_its_site": 0.69, "host_atoms_that_moved_over_0.3_bonds": 0, "Lowdin_charge_e": 0.66, "moment_added_to_the_cell_muB": 0.0, "atoms": ["Zr 0.00 0.00 0.00", "Si -1.59 0.92 -1.77", "Si 1.71 1.21 1.63", "Si 0.21 -2.72 -0.12", "Si 1.25 1.05 -2.19", "Si -1.54 0.68 2.31", "Si -2.10 2.01 0.29", "Si 0.53 -0.05 3.31", "Si -3.13 -0.94 -1.79", "Si -3.18 -1.00 2.04", "Si 1.49 -3.35 1.75", "Si 1.43 -3.27 -2.08", "Si 3.81 0.20 1.68", "Si 3.56 0.23 -2.16"]}, "in_the_perfect_crystal": {"nearest_atoms": "7 Si at 2.54–3.16 Å", "ang_off_its_site": 0.89, "host_atoms_that_moved_over_0.3_bonds": 0, "Lowdin_charge_e": 0.62, "moment_added_to_the_cell_muB": 0.0, "relaxation_volume_from_the_cell's_pressure_ang3": 6.6, "atoms": ["Zr 0.00 0.00 0.00", "Si 1.29 0.17 -2.19", "Si 1.29 0.17 2.19", "Si -2.54 0.18 0.00", "Si 0.00 2.86 0.00", "Si -2.26 -2.20 0.00", "Si 1.14 -2.21 1.96", "Si 1.14 -2.21 -1.96", "Si -1.11 -2.99 -1.92", "Si -1.11 -2.99 1.92", "Si 2.23 -2.99 0.00", "Si -0.01 0.91 -3.95", "Si -0.01 0.91 3.95", "Si -3.44 0.91 -2.00", "Si -3.44 0.91 2.00", "Si 3.47 0.91 1.97", "Si 3.47 0.91 -1.97"]}}, "run_times": ["r²SCAN relaxation of the host alone in the dipole's cell, with a search for lower electronic states, in our DFT code (616 atoms): 462 s on 32 vCPUs (AMD EPYC).", "a search of a defect's sites and shapes, with the learned potential PET-MAD, 2 runs (576 to 616 atoms): 369 to 553 s each on 16 vCPUs (AMD EPYC).", "r²SCAN relaxation of the defect in the dipole's cell, with a search for lower electronic states, in our DFT code, 20 runs (616 atoms): 43 to 113 s each on one H100.", "relaxations with a learned potential, and not DFT, 9 runs (576 to 616 atoms): 4 to 16 s each on one shared H100.", "r²SCAN relaxation of the host after the guest has left, in the dipole's cell, with a search for lower electronic states, in our DFT code, 4 runs (616 atoms): 30 to 34 s each on one H100.", "HSE06 single point of the defect in the dipole's cell, with a search for lower electronic states, in our DFT code, 2 runs (616 atoms): 65 to 71 s each on one H100.", "HSE06 single point of the host alone in the dipole's cell, with a search for lower electronic states, in our DFT code (616 atoms): 51 s on one H200.", "r²SCAN relaxation of carriers that the clean core traps, in the dipole's cell, with a search for lower electronic states, in our DFT code, 2 runs (616 atoms): 401 to 707 s each on 32 vCPUs (AMD EPYC).", "dielectric-dependent r²SCAN hybrid single point of the defect in the dipole's cell, with a search for lower electronic states, in our DFT code (616 atoms): 89 s on one H100.", "dielectric-dependent r²SCAN hybrid single point of the host alone in the dipole's cell, with a search for lower electronic states, in our DFT code (616 atoms): 67 s on one H200.", "r²SCAN relaxation of the host alone in the perfect supercell, with a search for lower electronic states, in our DFT code (576 atoms): 321 s on 32 vCPUs (AMD EPYC).", "r²SCAN relaxation of the defect in the perfect supercell, with a search for lower electronic states, in our DFT code, 7 runs (576 atoms): 43 to 61 s each on one H100.", "HSE06 single point of the defect in the perfect supercell, with a search for lower electronic states, in our DFT code, 2 runs (576 atoms): 57 s each on one H100.", "HSE06 single point of the host alone in the perfect supercell, with a search for lower electronic states, in our DFT code (576 atoms): 47 s on one H100.", "dielectric-dependent r²SCAN hybrid single point of the defect in the perfect supercell, with a search for lower electronic states, in our DFT code (576 atoms): 70 s on one H100.", "dielectric-dependent r²SCAN hybrid single point of the host alone in the perfect supercell, with a search for lower electronic states, in our DFT code (576 atoms): 56 s on one H200."]}